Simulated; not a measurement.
{"formula": "Ag2ZnSnS4", "space_group": "I-4", "property": "surface energy and band edges", "of": {"face": "(1 0 3)", "terminations": ["S, with Sn at 0.50 Å beneath it as cut", "Ag, with S at 0.33 Å and Ag at 0.77 Å beneath it as cut"]}, "method": {"name": "r²SCAN on a slab", "program": "dft"}, "notes": ["The cut breaks 5.0 Ag–S (2.55 to 2.56 Å), 3.3 Zn–S (2.34 Å) and 1.7 Sn–S (2.42 Å) bonds per nm², for the two new faces together.", "The slab's two sides differ, so its energy and stress are their means, and any pair of numbers is in the order of the terminations.", "The slab is bare and stoichiometric. A learned potential (PET-OMat) chose its cut.", "The values leave out spin–orbit coupling.", "The remaining notes are on the crystal's structure and ground state.", "r²SCAN puts Cu's and Ag's filled d levels too high, so such a compound's gap is typically 0.6 to 1.1 eV too narrow, and can close."], "caution": "Some of these results are doubtful; see the notes after them.", "values": {"mean_surface_energy_J_per_m2": null, "ionisation_energy_eV": null, "electron_affinity_eV": null}, "structure": {"cell": {"a": 5.818, "c": 10.861}, "sites": [["Ag", "2a", 0, 0, 0], ["Ag", "2c", 0, 0.5, 0.25], ["Zn", "2b", 0, 0, 0.5], ["Sn", "2d", 0, 0.5, 0.75], ["S", "8g", 0.2238, 0.2448, 0.6213]], "relaxed_in": "r²SCAN", "starting_structure": "a calculated one from the Alexandria database", "slab": {"atoms": 48, "thickness_A": 18.4, "surface_cell": {"a": 5.82, "b": 10.68, "gamma": 105.8}}}, "ground_state": {"method": "r²SCAN", "program": "dft", "energy_above_hull_meV_per_atom": 0, "magnetic_order": "none"}, "notes_on_the_results": {"notes": ["As cut, the slab has an electric field inside, from a polar cut or from charge that passes between its sides, and it wasn't relaxed. Another termination of this face needn't have one. Such a field tilts a slab's levels, and makes its energy depend on its thickness. So its figures are unreliable, and none is given as a value."], "on_the_method": {"known_error": "None applies, since it gives no value."}}, "run_times": {"this_property": ["The learned potential PET-OMat, first guess at the structure, which DFT may not use (8 atoms): 7 s on 4 vCPUs (AMD EPYC).", "The learned potential PET-OMat, screening and relaxations of candidate slabs, 5 runs (at most 128 atoms): from 51 s (1 face) to 3.2 min (14 faces) on 16 vCPUs, summing to 7.8 min.", "r²SCAN single point, 31 runs: from 21 s (16 atoms, 112 k-points) to 12 min (80 atoms, 40 k-points, cell with vacuum) on 16 vCPUs, summing to 64 min.", "r²SCAN single point, 5 runs: from 27 s (8 atoms, 225 k-points) to 65 s (48 atoms, 4 k-points, cell with vacuum) on 4 vCPUs (Intel Xeon), summing to 3.4 min.", "r²SCAN relaxation in a fixed cell, 4 runs (cell with vacuum): from 42 s (48 atoms, 9 k-points, 6 steps) to 91 s (48 atoms, 12 k-points, 7 steps) on 16 vCPUs, summing to 4.2 min.", "r²SCAN single point with band energies, 2 runs (cell with vacuum): 44 s (48 atoms, 15 k-points, bands at 22 k-points) and 2.7 min (64 atoms, 16 k-points, bands at 20 k-points) on 16 vCPUs.", "r²SCAN single point with band energies, 2 runs (8 atoms, bands at 1 k-point): 9 s (75 k-points) and 11 s (5×5×5 k-mesh) on 4 vCPUs (Intel Xeon).", "HSE06 single point with band energies (8 atoms, 75 k-points, bands at 1 k-point): 18 s on 16 vCPUs (Intel Xeon).", "HSE06 single point, 2 runs (cell with vacuum): 74 s (48 atoms, 4 k-points) and 2.1 min (32 atoms, 6 k-points) on 16 vCPUs.", "Together these used 23 vCPU-hours.", "These runs were for 8 cuts of its faces together."]}}